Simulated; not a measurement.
{"material": "amorphous Al₀.₈Ti₀.₂O₁.₆ on monolayer MoSe₂", "family": "amorphous insulators on monolayer channels", "design": {"channel": "MoSe2", "host": "Al", "guest": "Ti", "share": 0.2, "nitrogen": 0}, "what": "one periodic stack of amorphous Al₀.₈Ti₀.₂O₁.₆ and monolayer MoSe₂, with two interfaces", "formula": "Al44Mo12Ti11H8O92Se24", "method": "A stack is periodic, with one perfect trigonal prismatic sheet of 12 formula units between the two faces of a film of the insulator. The film was melted and quenched alone by the learned potential PET-MAD, with every mass set to 25 u, and four hydrogens on each face, which extra anions balance (two H₂O in an oxide). Restraints kept it within 21 Å, the anions apart, and each hydrogen on an anion near its face. That potential, with D3's dispersion, laid the sheet on the film and set the stack's height. Then r²SCAN+rVV10 relaxed its atoms for up to about eight steps at Γ, and r²SCAN at one other k-point lined up the sheet and the film's middle by the potentials at their atoms. The insulator's edges are medians over 6 cells of the glass alone, which PET-MAD quenched and r²SCAN relaxed. They are from PBE0 with 1/ε∞ of exact exchange, in one snapshot of PET-MAD's zero-point and 300 K vibrations. The sheet is cut from the 2H crystal, as r²SCAN+rVV10 relaxes that. Its edges are the free sheet's in HSE06, each moved as spin–orbit coupling moves r²SCAN's. The code is our DFT code, but for the crystal, the spin–orbit shifts and the glass's ε∞, which are VASP's.", "check_against_measurements": {"summary": "This method failed its check, against 20 barriers for holes by photoemission on MoS₂ and WS₂ of one or more layers. A change of insulator was 1.31 eV off (root mean square), where 0.5 was allowed and predicting no change gives 1.28. The values were 1.0 eV off, and the worst, one each of TiO₂ and ZnO, 2.5 eV. Three changes of channel on silica were 0.95 eV off, against 0.57. Six conduction edges by internal photoemission were from 0.4 eV too low to 1.4 eV too high. These figures are from before hydrogen was tethered to the anions in the melt. The channel's gap, which the barrier for electrons subtracts, is unchecked, as are the density, the permittivity and the bonds.", "properties": {}}, "caveats": ["The barriers rest on the dipoles of the film's faces, which the potential and the assumed amount of hydrogen set, and the standard errors leave that out. The potential feels no long-range field, and nothing keeps a film unpolarised. So a stack's barriers are for the film's middle, between faces whose own can differ by 2 eV. An insulator that is grown on a sheet may meet it quite differently, and its screening of the sheet's gap isn't included.", "A stack has a gap if r²SCAN gives it over 0.3 eV at its one k-point. The others are averaged in, and the mean is unsound if they are the majority.", "By our own rule, a cell is partly crystallised if its cations' strongest Bragg peak is over half a perfect crystal's. Glassy ones have 0.15 to 0.4 of it, and some lie between.", "The hybrid's gaps of these glasses can miss those of real films by about 2 eV either way. Silica's is 9.9 eV against a measured 8.9 (Afanas'ev and Stesmans, 2000).", "The quick quench leaves defects in some films, such as molecules of water, or silicon with under four anions."], "this_stack": {"electron_barrier_ev": 1.361, "hole_barrier_ev": 3.156, "r2scan_gap_at_one_k_point_ev": 1.692}, "mean_of_all_stacks": {"electron_barrier_ev": 1.258, "hole_barrier_ev": 3.256, "percent_with_a_gap": 100.0}, "partly_crystallised": false, "strongest_bragg_peak_of_the_cations": 0.185, "closest_pair_across_without_hydrogen": {"atoms": "Se–O", "angstrom": 3.04}, "hydrogens_on_no_anion": 0, "oxygens_with_two_or_more_hydrogens": 0, "quench_ps": 14.7, "structure_from_learned_potential": {"lattice_angstrom": [[11.46, 0.0, 0.0], [-5.73, 9.924, 0.0], [0.0, 0.0, 26.761]], "sites_fractional": [["Mo", 0.1819, 0.6596, 0.065], ["Se", 0.8487, 0.3273, 0.0045], ["Se", 0.8496, 0.3275, 0.128], ["Mo", 0.3495, 0.9944, 0.0659], ["Se", 0.0151, 0.6608, 0.0038], ["Se", 0.0176, 0.6612, 0.1277], ["Mo", 0.1828, 0.1608, 0.0663], ["Se", 0.849, 0.8265, 0.0044], ["Se", 0.8499, 0.8277, 0.1285], ["Mo", 0.3492, 0.4929, 0.0663], ["Se", 0.0158, 0.1601, 0.0047], ["Se", 0.0155, 0.1609, 0.1278], ["Mo", 0.5173, 0.8267, 0.0652], ["Se", 0.1832, 0.4929, 0.0036], ["Se", 0.1824, 0.4945, 0.1276], ["Mo", 0.5168, 0.3273, 0.0673], ["Se", 0.1828, 0.9943, 0.0043], ["Se", 0.1815, 0.9943, 0.1274], ["Mo", 0.6844, 0.6605, 0.067], ["Se", 0.3507, 0.3264, 0.0048], ["Se", 0.3489, 0.3274, 0.1288], ["Mo", 0.8489, 0.993, 0.0661], ["Se", 0.5183, 0.6585, 0.005], ["Se", 0.5159, 0.6606, 0.128], ["Mo", 0.6829, 0.1602, 0.0665], ["Se", 0.3498, 0.8282, 0.0038], ["Se", 0.3496, 0.8245, 0.1258], ["Mo", 0.85, 0.4943, 0.0664], ["Se", 0.5174, 0.1621, 0.0052], ["Se", 0.5164, 0.1599, 0.1285], ["Mo", 0.0156, 0.8273, 0.0661], ["Se", 0.6828, 0.4935, 0.005], ["Se", 0.6838, 0.494, 0.129], ["Mo", 0.0159, 0.3275, 0.0659], ["Se", 0.6833, 0.9943, 0.0039], ["Se", 0.6817, 0.9925, 0.1279], ["Al", 0.8853, 0.5455, 0.6062], ["O", 0.0239, 0.9555, 0.6984], ["Al", 0.1455, 0.3517, 0.5293], ["O", 0.2627, 0.337, 0.4928], ["Al", 0.0961, 0.7032, 0.6756], ["Al", 0.791, 0.6202, 0.6988], ["O", 0.025, 0.0619, 0.3413], ["O", 0.0337, 0.3645, 0.7625], ["Al", 0.0845, 0.5842, 0.5178], ["Al", 0.9457, 0.1663, 0.3509], ["O", 0.4832, 0.2164, 0.6441], ["Al", 0.9113, 0.1914, 0.7714], ["Ti", 0.331, 0.0114, 0.37], ["Al", 0.9427, 0.4113, 0.3158], ["O", 0.418, 0.5771, 0.8091], ["O", 0.7021, 0.0956, 0.456], ["O", 0.7695, 0.8104, 0.3403], ["O", 0.6256, 0.5492, 0.8452], ["O", 0.3075, 0.6757, 0.7609], ["O", 0.4583, 0.3697, 0.4446], ["O", 0.9992, 0.7732, 0.3223], ["O", 0.0192, 0.5278, 0.3689], ["Al", 0.6811, 0.8998, 0.3488], ["O", 0.5451, 0.5974, 0.3869], ["O", 0.6577, 0.7874, 0.793], ["O", 0.347, 0.6726, 0.4281], ["O", 0.3197, 0.9398, 0.2228], ["O", 0.2114, 0.659, 0.6535], ["O", 0.2968, 0.1484, 0.392], ["O", 0.1671, 0.0772, 0.8581], ["O", 0.2488, 0.1187, 0.7315], ["O", 0.5116, 0.9052, 0.7639], ["O", 0.444, 0.2328, 0.2429], ["Al", 0.8297, 0.7176, 0.5333], ["O", 0.2102, 0.9046, 0.4176], ["O", 0.5403, 0.3584, 0.3357], ["O", 0.355, 0.9623, 0.6987], ["Al", 0.3895, 0.7018, 0.4888], ["O", 0.0837, 0.4369, 0.4918], ["O", 0.0517, 0.1865, 0.5455], ["O", 0.6843, 0.9105, 0.6513], ["O", 0.2594, 0.7992, 0.3341], ["Al", 0.4693, 0.4909, 0.7007], ["O", 0.9295, 0.8371, 0.4101], ["O", 0.4012, 0.2365, 0.8278], ["O", 0.8149, 0.3782, 0.4392], ["Al", 0.4983, 0.7364, 0.7647], ["O", 0.1144, 0.2049, 0.6542], ["O", 0.2788, 0.4505, 0.7058], ["O", 0.8081, 0.7635, 0.666], ["Al", 0.6015, 0.2345, 0.3342], ["O", 0.6705, 0.8603, 0.4149], ["O", 0.3039, 0.567, 0.3321], ["Al", 0.4068, 0.222, 0.761], ["Al", 0.0843, 0.6899, 0.331], ["Ti", 0.6519, 0.2113, 0.4486], ["Ti", 0.318, 0.8468, 0.7588], ["Al", 0.7007, 0.9523, 0.4719], ["Al", 0.1899, 0.9524, 0.7012], ["O", 0.5079, 0.7988, 0.3352], ["O", 0.3098, 0.9472, 0.8086], ["O", 0.7173, 0.415, 0.6], ["O", 0.9969, 0.0982, 0.7886], ["Al", 0.4329, 0.6571, 0.379], ["Al", 0.2108, 0.3923, 0.3299], ["O", 0.5243, 0.1704, 0.7507], ["O", 0.3736, 0.0446, 0.9085], ["Al", 0.0766, 0.9094, 0.4492], ["O", 0.9766, 0.9755, 0.5911], ["O", 0.1187, 0.8529, 0.645], ["O", 0.7354, 0.5573, 0.4081], ["O", 0.4009, 0.6975, 0.9055], ["O", 0.0149, 0.6113, 0.4636], ["Al", 0.5037, 0.1171, 0.6844], ["Al", 0.9624, 0.8451, 0.6292], ["O", 0.4564, 0.6902, 0.6092], ["Al", 0.9878, 0.1318, 0.6052], ["Al", 0.6577, 0.391, 0.5389], ["O", 0.2627, 0.6834, 0.5322], ["Al", 0.3702, 0.0708, 0.265], ["O", 0.5512, 0.8395, 0.506], ["O", 0.7716, 0.3214, 0.3209], ["O", 0.0353, 0.3211, 0.313], ["O", 0.6967, 0.7224, 0.5766], ["Ti", 0.6393, 0.7469, 0.645], ["Al", 0.9449, 0.877, 0.3434], ["O", 0.8626, 0.167, 0.6146], ["O", 0.5249, 0.5239, 0.2546], ["Al", 0.8422, 0.5429, 0.4514], ["Al", 0.2557, 0.2383, 0.4385], ["Al", 0.2075, 0.1617, 0.3393], ["Al", 0.3497, 0.7332, 0.304], ["Al", 0.7729, 0.0836, 0.6654], ["Al", 0.619, 0.0836, 0.7612], ["O", 0.7801, 0.0655, 0.3366], ["O", 0.2098, 0.4377, 0.5899], ["O", 0.5152, 0.4033, 0.5543], ["O", 0.6294, 0.5085, 0.6749], ["Al", 0.5469, 0.3813, 0.625], ["Al", 0.9963, 0.0166, 0.5202], ["Al", 0.3143, 0.0633, 0.8522], ["O", 0.8865, 0.8514, 0.8522], ["O", 0.832, 0.9692, 0.5057], ["O", 0.3369, 0.4035, 0.8824], ["Ti", 0.9958, 0.424, 0.4281], ["O", 0.1768, 0.5124, 0.8438], ["O", 0.7608, 0.1537, 0.7964], ["O", 0.919, 0.5871, 0.6722], ["Ti", 0.2848, 0.6313, 0.6001], ["O", 0.1393, 0.7882, 0.7341], ["Al", 0.4525, 0.3627, 0.2774], ["Ti", 0.7546, 0.7176, 0.8133], ["O", 0.2026, 0.2994, 0.3845], ["Al", 0.2426, 0.3706, 0.6458], ["O", 0.0136, 0.5383, 0.5756], ["O", 0.5328, 0.6684, 0.707], ["O", 0.1233, 0.0783, 0.4669], ["O", 0.0304, 0.1802, 0.8787], ["O", 0.601, 0.2437, 0.5066], ["O", 0.2436, 0.0391, 0.3117], ["O", 0.9617, 0.2688, 0.4053], ["Al", 0.4356, 0.4311, 0.5034], ["O", 0.0354, 0.5636, 0.2786], ["O", 0.2311, 0.3259, 0.7954], ["O", 0.4786, 0.0725, 0.3124], ["O", 0.4468, 0.5886, 0.5109], ["O", 0.4054, 0.4023, 0.6426], ["O", 0.8082, 0.6557, 0.7618], ["O", 0.6508, 0.1075, 0.6939], ["Al", 0.5593, 0.4512, 0.3916], ["Al", 0.2063, 0.2516, 0.8545], ["O", 0.2802, 0.3057, 0.2971], ["Al", 0.9943, 0.018, 0.8451], ["O", 0.9866, 0.8492, 0.5064], ["O", 0.7115, 0.7133, 0.4814], ["O", 0.3088, 0.6994, 0.2418], ["O", 0.7789, 0.5436, 0.5107], ["O", 0.9079, 0.7031, 0.5879], ["Ti", 0.7357, 0.7336, 0.4115], ["Ti", 0.4638, 0.4369, 0.8235], ["O", 0.4732, 0.399, 0.7541], ["Ti", 0.0675, 0.1129, 0.7195], ["Al", 0.6036, 0.7276, 0.5279], ["O", 0.5325, 0.1597, 0.3965], ["Al", 0.335, 0.558, 0.8689], ["Ti", 0.21, 0.466, 0.7683], ["O", 0.8987, 0.1181, 0.7114], ["H", 0.1058, 0.5844, 0.2538], ["H", 0.3101, 0.7781, 0.2269], ["H", 0.3247, 0.9693, 0.1889], ["H", 0.4731, 0.5624, 0.2423], ["H", 0.018, 0.1809, 0.9146], ["H", 0.0878, 0.4635, 0.8575], ["H", 0.4017, 0.9788, 0.9106], ["H", 0.4934, 0.7419, 0.9156]]}, "structure_after_r2scan": {"lattice_angstrom": [[11.46, 0.0, 0.0], [-5.73, 9.924, 0.0], [0.0, 0.0, 26.761]], "sites_fractional": [["Mo", 0.23, 0.6931, 0.0652], ["Se", 0.8954, 0.36, 0.0037], ["Se", 0.8958, 0.3598, 0.128], ["Mo", 0.3968, 0.0274, 0.0655], ["Se", 0.0625, 0.6934, 0.0035], ["Se", 0.0638, 0.693, 0.1278], ["Mo", 0.2298, 0.1949, 0.0658], ["Se", 0.8961, 0.8594, 0.0036], ["Se", 0.8958, 0.8595, 0.1282], ["Mo", 0.3961, 0.526, 0.0655], ["Se", 0.0623, 0.1935, 0.004], ["Se", 0.0624, 0.1937, 0.1279], ["Mo", 0.5634, 0.8594, 0.065], ["Se", 0.2289, 0.5255, 0.0034], ["Se", 0.2297, 0.5267, 0.1276], ["Mo", 0.5631, 0.3594, 0.0663], ["Se", 0.2286, 0.0269, 0.0041], ["Se", 0.2292, 0.0288, 0.1268], ["Mo", 0.7299, 0.6927, 0.066], ["Se", 0.3975, 0.3595, 0.0037], ["Se", 0.3964, 0.3607, 0.1283], ["Mo", 0.8958, 0.0258, 0.0658], ["Se", 0.5642, 0.6921, 0.0036], ["Se", 0.5625, 0.6929, 0.1277], ["Mo", 0.729, 0.193, 0.0659], ["Se", 0.3965, 0.8611, 0.0034], ["Se", 0.3981, 0.8597, 0.1266], ["Mo", 0.896, 0.5266, 0.0659], ["Se", 0.5632, 0.1937, 0.0037], ["Se", 0.5626, 0.1923, 0.1284], ["Mo", 0.0621, 0.8597, 0.0659], ["Se", 0.7292, 0.5258, 0.0038], ["Se", 0.7296, 0.5263, 0.1284], ["Mo", 0.0623, 0.3603, 0.0658], ["Se", 0.73, 0.0271, 0.0034], ["Se", 0.7289, 0.0255, 0.1277], ["Al", 0.8748, 0.538, 0.6063], ["O", 0.0156, 0.9502, 0.6983], ["Al", 0.1356, 0.3451, 0.5294], ["O", 0.2513, 0.3287, 0.4925], ["Al", 0.0864, 0.6959, 0.6761], ["Al", 0.7806, 0.6134, 0.6993], ["O", 0.0126, 0.0507, 0.3421], ["O", 0.0263, 0.3571, 0.7628], ["Al", 0.0734, 0.5762, 0.5176], ["Al", 0.9339, 0.1557, 0.3514], ["O", 0.4742, 0.2109, 0.6446], ["Al", 0.9028, 0.1848, 0.7724], ["Ti", 0.318, 0.0027, 0.37], ["Al", 0.9279, 0.3982, 0.3157], ["O", 0.4062, 0.5696, 0.8081], ["O", 0.6878, 0.0842, 0.4551], ["O", 0.7571, 0.7996, 0.3417], ["O", 0.6127, 0.5449, 0.8451], ["O", 0.2941, 0.6689, 0.762], ["O", 0.4471, 0.3597, 0.4446], ["O", 0.9868, 0.7617, 0.3233], ["O", 0.0068, 0.516, 0.3684], ["Al", 0.6687, 0.8898, 0.3496], ["O", 0.5325, 0.5878, 0.3882], ["O", 0.646, 0.7808, 0.7938], ["O", 0.3338, 0.6601, 0.4289], ["O", 0.296, 0.919, 0.2259], ["O", 0.2008, 0.6507, 0.6537], ["O", 0.2854, 0.1396, 0.3919], ["O", 0.1625, 0.0804, 0.8593], ["O", 0.2396, 0.1127, 0.7316], ["O", 0.4993, 0.8979, 0.7645], ["O", 0.4286, 0.2191, 0.2429], ["Al", 0.8191, 0.7097, 0.5334], ["O", 0.1992, 0.896, 0.4181], ["O", 0.5259, 0.3475, 0.3357], ["O", 0.3443, 0.9554, 0.6987], ["Al", 0.3784, 0.6926, 0.4892], ["O", 0.0723, 0.4287, 0.4919], ["O", 0.0429, 0.1801, 0.5459], ["O", 0.6775, 0.9043, 0.6507], ["O", 0.2472, 0.7854, 0.3325], ["Al", 0.4586, 0.4849, 0.7009], ["O", 0.9172, 0.8266, 0.4111], ["O", 0.4003, 0.233, 0.8272], ["O", 0.8041, 0.3696, 0.4387], ["Al", 0.4864, 0.7291, 0.7652], ["O", 0.1045, 0.1985, 0.6543], ["O", 0.2695, 0.444, 0.7062], ["O", 0.8, 0.7573, 0.6666], ["Al", 0.587, 0.2238, 0.3339], ["O", 0.6588, 0.8504, 0.4157], ["O", 0.2919, 0.5565, 0.3322], ["Al", 0.3989, 0.2164, 0.7608], ["Al", 0.0731, 0.6789, 0.3301], ["Ti", 0.641, 0.203, 0.4486], ["Ti", 0.3071, 0.8415, 0.7599], ["Al", 0.6894, 0.9429, 0.4725], ["Al", 0.1801, 0.9464, 0.7012], ["O", 0.496, 0.7887, 0.3368], ["O", 0.2975, 0.9431, 0.8091], ["O", 0.7064, 0.4087, 0.6003], ["O", 0.9897, 0.0914, 0.7885], ["Al", 0.419, 0.6461, 0.3793], ["Al", 0.1986, 0.3822, 0.3292], ["O", 0.5154, 0.164, 0.7499], ["O", 0.3777, 0.0487, 0.9076], ["Al", 0.0653, 0.9001, 0.4497], ["O", 0.9667, 0.9689, 0.5915], ["O", 0.108, 0.8446, 0.6454], ["O", 0.7231, 0.5479, 0.4081], ["O", 0.3995, 0.7004, 0.903], ["O", 0.004, 0.6029, 0.4633], ["Al", 0.4936, 0.1093, 0.6841], ["Al", 0.9525, 0.8378, 0.6291], ["O", 0.4464, 0.6834, 0.609], ["Al", 0.9778, 0.1252, 0.6053], ["Al", 0.6475, 0.3829, 0.5389], ["O", 0.2516, 0.6756, 0.5324], ["Al", 0.3549, 0.0571, 0.2647], ["O", 0.5402, 0.8297, 0.5067], ["O", 0.7571, 0.3095, 0.3212], ["O", 0.022, 0.3096, 0.3131], ["O", 0.686, 0.7138, 0.5776], ["Ti", 0.6305, 0.7395, 0.6456], ["Al", 0.933, 0.866, 0.3443], ["O", 0.8537, 0.1617, 0.6151], ["O", 0.5134, 0.5145, 0.2579], ["Al", 0.8316, 0.5344, 0.451], ["Al", 0.2436, 0.2292, 0.4383], ["Al", 0.195, 0.1516, 0.3393], ["Al", 0.3416, 0.7232, 0.3028], ["Al", 0.7641, 0.0771, 0.6658], ["Al", 0.6087, 0.0765, 0.7612], ["O", 0.7687, 0.055, 0.3371], ["O", 0.1998, 0.4316, 0.59], ["O", 0.5044, 0.3949, 0.5542], ["O", 0.6191, 0.5041, 0.6745], ["Al", 0.5362, 0.3753, 0.6249], ["Al", 0.987, 0.0104, 0.5202], ["Al", 0.3092, 0.0635, 0.8532], ["O", 0.8793, 0.8452, 0.8515], ["O", 0.8237, 0.9654, 0.5053], ["O", 0.3289, 0.4002, 0.8829], ["Ti", 0.9854, 0.4145, 0.4277], ["O", 0.1671, 0.4966, 0.8465], ["O", 0.7508, 0.1455, 0.7961], ["O", 0.9087, 0.5802, 0.6726], ["Ti", 0.2749, 0.625, 0.5998], ["O", 0.1289, 0.7823, 0.7344], ["Al", 0.4387, 0.3505, 0.2769], ["Ti", 0.7432, 0.7113, 0.8141], ["O", 0.1901, 0.2895, 0.3843], ["Al", 0.232, 0.3645, 0.6461], ["O", 0.0019, 0.53, 0.5753], ["O", 0.5219, 0.6624, 0.7074], ["O", 0.1124, 0.0698, 0.4669], ["O", 0.0132, 0.1713, 0.8778], ["O", 0.5927, 0.2353, 0.5072], ["O", 0.2297, 0.0278, 0.3123], ["O", 0.9498, 0.2582, 0.406], ["Al", 0.4242, 0.4217, 0.503], ["O", 0.0187, 0.5504, 0.2789], ["O", 0.2247, 0.3208, 0.7968], ["O", 0.464, 0.0614, 0.3125], ["O", 0.4339, 0.5783, 0.5118], ["O", 0.3946, 0.3962, 0.6426], ["O", 0.795, 0.6484, 0.7623], ["O", 0.6389, 0.0966, 0.6937], ["Al", 0.5472, 0.4414, 0.3912], ["Al", 0.1903, 0.2517, 0.857], ["O", 0.2661, 0.2936, 0.2967], ["Al", 0.9879, 0.0124, 0.8456], ["O", 0.976, 0.8419, 0.507], ["O", 0.6993, 0.7043, 0.4826], ["O", 0.3246, 0.699, 0.2396], ["O", 0.7687, 0.5352, 0.5105], ["O", 0.8966, 0.6951, 0.5882], ["Ti", 0.7226, 0.7235, 0.4121], ["Ti", 0.4518, 0.4277, 0.8237], ["O", 0.4627, 0.3926, 0.7537], ["Ti", 0.0594, 0.1075, 0.7199], ["Al", 0.5904, 0.7164, 0.5294], ["O", 0.5207, 0.1516, 0.3967], ["Al", 0.3306, 0.5563, 0.8693], ["Ti", 0.2023, 0.4604, 0.7692], ["O", 0.8896, 0.1118, 0.712], ["H", 0.0626, 0.5697, 0.2469], ["H", 0.3204, 0.775, 0.225], ["H", 0.2565, 0.9258, 0.1952], ["H", 0.4756, 0.5515, 0.2353], ["H", 0.9934, 0.1784, 0.9125], ["H", 0.1004, 0.5207, 0.8544], ["H", 0.4001, 0.9788, 0.9109], ["H", 0.4929, 0.7518, 0.9118]]}, "definitions": "The barrier for holes is the channel's valence edge less the insulator's, and that for electrons is the insulator's conduction edge less the channel's. By our own rule, the glass's valence edge passes over one filled level for every 20 anions, which in oxides usually puts it 0.2 to 0.7 eV under the highest, and with nitrogen can put it further. Its conduction edge passes over up to as many empty levels that are spread over fewer than ten atoms.", "run_times": ["r²SCAN and HSE06 on the channel in our DFT code, 2 runs (3 to 12 atoms): 10 to 58 s each on 16 vCPUs (AMD EPYC).", "melt, quench and vibrations of the glass with PET-MAD, 6 runs (117 atoms): 1,139 to 1,204 s each on 4 vCPUs (Intel Xeon).", "r²SCAN relaxation of the glass in our DFT code, 6 runs (117 atoms): 172 to 680 s each on 16 vCPUs (AMD EPYC, Intel Xeon).", "levels of the glass in our DFT code, once with HSE06 and twice with dielectric-dependent PBE0, 6 runs (117 atoms): 210 to 465 s each on 16 vCPUs (AMD EPYC).", "melt and quench of the film with PET-MAD, 16 runs (155 atoms): 1,010 to 2,825 s each on 4 vCPUs (AMD EPYC, Intel Xeon).", "relaxation of the sheet on the film with PET-MAD and D3, 16 runs (191 atoms): 685 to 983 s each on 4 vCPUs (AMD EPYC).", "r²SCAN+rVV10 relaxation of the stack in our DFT code, 16 runs (191 atoms): 87 to 249 s each on 16 vCPUs (AMD EPYC, Intel Xeon)."]}